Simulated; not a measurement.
{"formula": "CuGaZrS3", "space_group": "Cmcm", "property": "effective masses", "method": {"name": "r²SCAN without spin–orbit coupling or phonons, as the bare bands' conductivity masses, averaged over each edge's carriers at 300 K", "program": "The DFT code and BoltzTraP2 26.3.1", "known_error": "In our tests against HSE06 with spin–orbit coupling, r²SCAN's mean masses were 8% off for the electrons of 12 semiconductors and 13% off for the holes of nine, which were mostly too light."}, "notes": ["A carrier's mass is the harmonic mean over directions.", "The distance to the next band is the least at one k-point, among the states within 0.1 eV of the edge.", "Coordinates of k are in the reciprocal axes of the conventional cell.", "The remaining notes are on the crystal's structure and ground state.", "r²SCAN puts Cu's and Ag's filled d levels too high, so such a compound's gap is typically 0.6 to 1.1 eV too narrow, and can close."], "values": {"electron_mass_mₑ": 0.79, "electron_masses_by_direction_mₑ": {"along a": 0.29, "along c": 6.3, "along b": 6.8}, "electron_density_of_states_mass_mₑ": 4.2, "effective_density_of_conduction_states_at_300_K_per_cm3": 2.2e+20, "conduction_bottom_at": "near k = (0, 1, 0.4)", "distance_to_the_next_conduction_band_eV": 0.0, "hole_mass_mₑ": 0.43, "hole_masses_by_direction_mₑ": {"along b": 0.28, "along a": 0.55, "along c": 0.67}, "hole_density_of_states_mass_mₑ": 0.43, "effective_density_of_valence_states_at_300_K_per_cm3": 7e+18, "valence_top_at": "Γ", "distance_to_the_next_valence_band_eV": 0.25}, "structure": {"cell": {"a": 3.7, "b": 13.214, "c": 9.759}, "sites": [["Cu", "4c", 0, 0.4624, 0.25], ["Ga", "4c", 0, 0.7372, 0.25], ["Zr", "4a", 0, 0, 0], ["S", "4c", 0, 0.0709, 0.25], ["S", "8f", 0, 0.3694, 0.0548]], "relaxed_in": "r²SCAN", "starting_structure": "a calculated one from the Alexandria database"}, "ground_state": {"method": "r²SCAN", "program": "dft", "energy_above_hull_meV_per_atom": 135, "magnetic_order": "none"}, "run_times": {"this_property": ["r²SCAN single point with band energies, 5 runs (12 atoms, 120 k-points): from 8 s (bands at 66 k-points) to 15 s (bands at 249 k-points) on 16 vCPUs (AMD EPYC), summing to 64 s.", "r²SCAN single point with band energies, 2 runs (12 atoms, 120 k-points): 12 s (bands at 1 k-point) and 20 s (bands at 56 k-points) on 4 vCPUs (AMD EPYC).", "BoltzTraP2, band interpolation and Boltzmann transport (12 atoms, 5 bands, 571 irreducible k-points): 27 s on 4 vCPUs (AMD EPYC).", "Together these used 21 vCPU-minutes."]}}